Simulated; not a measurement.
{"formula": "Sr3ScP3", "space_group": "P2_1/c", "property": "point defect", "of": {"defect": "Mn on Sc's site"}, "method": {"name": "HSE06 supercell at one k-point, with the atoms held where r²SCAN+rVV10 left them after a search in PBEsol, and corrected for its size", "program": "VASP 6.6.1, with our DFT code for the band gap and the permittivities, and pydefect 0.10.1 for the correction", "known_error": "Twelve levels of V to Ni in five semiconductors, none an oxide or halide, lay 0.2 eV too near the valence band on average and up to 0.75."}, "notes": ["Charges from +4 to −2 were calculated, in a supercell of 56 atoms whose images lie 11.6 Å apart. There, at one mean-value k-point, away from Γ, VASP relaxed 39 defect structures with PBEsol, and then, with r²SCAN+rVV10, the best at each charge that the defect held. A relaxation stops, often at its first step in the second functional, once it is predicted to gain under 4 meV more in the first or 8 meV in the second, and that gain is counted. One that runs out of steps may have up to 50 meV left. The size correction (after Kumagai and Oba) uses a static permittivity of 13.9 to 14.9 by axis.", "Only the nearest neighbours are listed, so longer bonds may be left out.", "The remaining notes are on the crystal's structure and ground state.", "The gap in r²SCAN+rVV10 is typically 20 to 30% too narrow, by our tests."], "caution": "Some of these results are doubtful; see the notes after them.", "structure": {"cell": {"a": 8.717, "b": 7.664, "c": 12.157, "beta": 96.72}, "sites": [["Sr", "4e", 0.0901, 0.1666, 0.1269], ["Sr", "4e", 0.3125, 0.7356, 0.79], ["Sr", "4e", 0.4008, 0.2336, 0.9201], ["Sc", "4e", 0.1716, 0.5882, 0.0486], ["P", "4e", 0.0842, 0.0584, 0.3644], ["P", "4e", 0.2584, 0.6068, 0.5131], ["P", "4e", 0.3805, 0.0766, 0.6636]], "relaxed_in": "r²SCAN+rVV10", "starting_structure": "a calculated one from the Alexandria database"}, "values": {"host_band_gap_eV": 2.35, "stable_charges": [2, 1, 0, -1], "transition_levels": [{"charges": "+2/+1", "above_valence_band_eV": 0.06, "below_conduction_band_eV": 2.29}, {"charges": "+1/0", "above_valence_band_eV": 0.34, "below_conduction_band_eV": 2.01}, {"charges": "0/-1", "above_valence_band_eV": 0.84, "below_conduction_band_eV": 1.51}]}, "ground_state": {"method": "r²SCAN+rVV10", "program": "our DFT code", "energy_above_hull_meV_per_atom": 33, "magnetic_order": "none"}, "notes_on_the_results": {"notes": ["VASP then ran HSE06 on six of the defect's structures and on the perfect cell, with the atoms held. Those are the states that were stable in r²SCAN or might become so, with any other spin that lay lowest in PBEsol but that neither of the two could hold, and the hybrid hasn't tested any other charge. The valence-band top is the perfect cell's highest level, moved by r²SCAN's step from its k-point to the true top, and the gap of 2.3 eV is HSE06's by our DFT code.", "As the Fermi level rises through the gap, the defect's charge goes from +2 to +1, then 0, then −1. (+2/+1) lies 0.06 eV above the valence-band top and 2.29 eV below the conduction-band bottom. (+1/0) lies 0.34 eV above the valence-band top and 2.01 eV below the conduction-band bottom. (0/−1) lies 0.84 eV above the valence-band top and 1.51 eV below the conduction-band bottom.", "Counting from the valence-band top, the study from r²SCAN+rVV10's energies, in the same gap, has (+2/+1) at 0.36 eV; (+1/0) at 0.68 eV; (0/−1) at 1.06 eV.", "At a charge of +2, with two unpaired electrons and 82% of the atoms' spin on one Mn, it has 4 P at 2.19 to 2.27 Å, where Sc had 4 P at 2.50 to 2.59 Å. At a charge of +1, with three unpaired electrons and 85% of the atoms' spin on one Mn, it has 4 P at 2.27 to 2.34 Å, where Sc had 4 P at 2.50 to 2.59 Å. At a charge of 0, with four unpaired electrons and 91% of the atoms' spin on one Mn, it has 4 P at 2.37 to 2.49 Å, where Sc had 4 P at 2.50 to 2.59 Å. At a charge of −1, with five unpaired electrons and 97% of the atoms' spin on one Mn, it has 4 P at 2.45 to 2.55 Å, where Sc had 4 P at 2.50 to 2.59 Å.", "In HSE06 some of the charge is in a band at a charge of +4 and −2, so those are left out.", "Where Mn has a partly filled d or f shell, its levels are less sure, since its structures and spins come from semilocal functionals, and a hybrid too can misplace such a shell. That near the valence-band top, and at so high a charge, (+2/+1) may not lie in the gap at all, given the error of the correction for the cell's size.", "The remaining notes are on the crystal's structure and ground state.", "The crystal lies 33 meV per atom above another structure of this formula, one built by analogy with a form of Sr₃InP₃, in space group Pnma."]}, "run_times": {"this_property": ["Our DFT code, r²SCAN single point (28 atoms, 18 k-points): 25 s on 4 vCPUs (Intel Xeon).", "Our DFT code, r²SCAN single point (28 atoms, 48 k-points): 15 s on 16 vCPUs (AMD EPYC).", "Our DFT code, r²SCAN single point with band energies, 4 runs (28 atoms): from 14 s (18 k-points, bands at 24 k-points) to 28 s (18 k-points, bands at 58 k-points) on 16 vCPUs, summing to 77 s.", "Our DFT code, HSE06 single point with band energies (28 atoms, 12 k-points, bands at 3 k-points): 4.4 min on 32 vCPUs (Intel Xeon).", "Our DFT code, r²SCAN DFPT Γ-point phonons, permittivity and Born charges with their ground state (28 atoms, 18 k-points, further k-points of its own for the field's response): 5.0 min on 16 vCPUs (Intel Xeon).", "pydefect, finite-size charge corrections, 46 runs: 1 to 4 s each on 4 vCPUs, summing to 1.8 min.", "Its runs, timed or not, include those on the perfect crystal, and the semilocal search for the defect's structures."]}}